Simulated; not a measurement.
{"formula": "ZrPdSn", "space_group": "F-43m", "property": "second-order optical susceptibility", "method": {"name": "r²SCAN perturbation theory to third order, for the electrons at low frequency with the ions held", "program": "The DFT code, with our own scripts for the figures over directions", "known_error": "In our tests on CdTe, ZnGeP₂, GaAs and ZnO, whose gaps in r²SCAN are under 1.5 eV, the largest entries were 1.2, 1.2, 1.35 and 3.2 times those measured with infrared light (ZnO's by Zu et al., arXiv:2304.14532), and a smaller entry was far rougher."}, "notes": ["The response has local fields but no excitons, and keeps r²SCAN's own gap, which is about 0.6 eV on its k-mesh, though a mesh can miss the band edges.", "d is half of χ⁽²⁾, in Voigt's notation with x, y and z along a, b and c. Symmetry, and Kleinman's at low frequency, gives the entries that aren't listed, and all change sign in the inverted crystal.", "A powder's d is Kurtz and Perry's root mean square over orientations, which ignores phase matching. The largest d is a size, without its sign.", "A direction in square brackets is a lattice vector's.", "The values leave out spin–orbit coupling.", "The remaining notes are on the crystal's structure and ground state.", "In an intermetallic compound, boride, carbide or silicide of a transition metal, the gap in r²SCAN can be too wide as well as too narrow."], "caution": "The crystal's structure or ground state is in some doubt; see the notes after the results.", "structure": {"cell": {"a": 6.357}, "sites": [["Zr", "4a", 0, 0, 0], ["Pd", "4c", 0.25, 0.25, 0.25], ["Sn", "4b", 0.5, 0.5, 0.5]], "relaxed_in": "r²SCAN", "starting_structure": "a calculated one from the Materials Project"}, "values": {"powder_d_pm_per_V": 127, "largest_d_with_pump_and_harmonic_polarised_alike_pm_per_V": 173, "light_polarised_for_that_d": "along [111]", "d_pm_per_V": {"d14": -150}, "refractive_index": 4.281, "miller_ratio_pm_per_V": 0.024}, "ground_state": {"method": "r²SCAN", "program": "dft", "energy_above_hull_meV_per_atom": 0, "magnetic_order": "none"}, "notes_on_the_results": {"notes": ["Miller's ratio is the powder's d over the cube of the mean linear susceptibility. The run bounds its own numerical error at 0.74 pm/V in an entry of d.", "The remaining notes are on the crystal's structure and ground state.", "Learned potentials relaxed some other structures of this formula and put them higher, and DFT didn't calculate them, so one may still be lower."]}, "run_times": {"this_property": ["r²SCAN DFPT Raman tensors and χ⁽²⁾ with their ground state (3 atoms, 5×5×5 k-mesh, 8×8×8 k-mesh for the density and further k-points of its own for the field's response): 38 s on 16 vCPUs (AMD EPYC)."]}}